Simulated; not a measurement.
{"formula": "HgP2", "space_group": "P4_32_12", "property": "point defect", "of": {"defect": "Se on P's site", "site": ["P", "8b", 0.0181, 0.0192, 0.6257]}, "method": {"name": "r²SCAN supercell at one k-point, searched from several starting structures in PBEsol, corrected for its size, and set against HSE06's band edges", "program": "VASP 6.6.1, with our DFT code for the band edges and the permittivity, and pydefect 0.10.1 for the correction"}, "notes": ["Only the nearest neighbours are listed, so longer bonds may be left out.", "The remaining notes are on the crystal's structure and ground state.", "The gap in r²SCAN is typically 20 to 30% too narrow, by our tests."], "caution": "Some of these results are doubtful; see the notes after them.", "values": {"host_band_gap_eV": 1.82, "stable_charges": [1, -1], "transition_levels": [{"charges": "+1/-1", "above_valence_band_eV": 1.36, "below_conduction_band_eV": 0.46}], "formation_energy_with_fermi_level_at_valence_band_top_eV": {"+1": -0.03, "0": 1.49, "-1": 2.69}, "formation_energy_with_fermi_level_in_mid_gap_eV": 0.88, "growth_for_these_energies": {"favours_the_defect": "most", "chemical_potentials_from_elements_at_0_K_eV": {"Se": -0.5, "P": 0.0}, "in_equilibrium_with": ["elemental P", "solid HgSe from the Materials Project"]}, "capture_of_a_carrier": {"charge_before": -1, "captures": "hole", "zero_phonon_line_eV": 1.2, "relaxation_energy_eV": 0.45, "mean_phonon_energy_meV": 13, "huang_rhys_factor": 33.8, "classical_barrier_to_nonradiative_capture_eV": 0.31, "emission_peak_if_radiative_eV": 0.75, "emission_width_at_300_K_eV": 0.36}}, "structure": {"cell": {"a": 5.291, "c": 19.747}, "sites": [["Hg", "8b", 0.1294, 0.3486, 0.2047], ["P", "8b", 0.0181, 0.0192, 0.6257], ["P", "8b", 0.1892, 0.708, 0.4343]], "relaxed_in": "r²SCAN", "starting_structure": "a guess, made by putting other elements into another crystal's structure, and relaxing or resizing it with learned potentials"}, "ground_state": {"method": "r²SCAN", "program": "our DFT code", "energy_above_hull_meV_per_atom": 0, "magnetic_order": "none"}, "notes_on_the_results": {"notes": ["Charges from +1 to −1 were calculated, in a supercell of 96 atoms whose images lie 10.6 Å apart. There, at one mean-value k-point, away from Γ, VASP relaxed 13 defect structures with PBEsol, and then, with r²SCAN, the best at each charge that the defect held. A relaxation stops, often at its first step in the second functional, once it is predicted to gain under 4 meV more in the first or 8 meV in the second, and that gain is counted. One that runs out of steps may have up to 50 meV left. The size correction (after Kumagai and Oba) uses a static permittivity of 15.4 to 15.8 by axis. Of two sites it is on the one that is lowest at a charge of +1, by 0.19 eV in PBEsol. Its other charges were started only there, and on another site its levels may differ.", "Aligned by the mean electrostatic potential, HSE06's valence-band top lies 0.25 eV below r²SCAN's, and its conduction-band bottom 0.20 eV above r²SCAN's, whose gap is 1.36 eV with the supercell's settings. These values leave out spin–orbit coupling, which hardly changes the ground state's gap. Unless it is said below, a deep level stays put while those edges move, so its depth changes by that edge's shift.", "The level (+1/−1) takes more than one electron at once (negative U), and there the charge 0 lies 0.16 eV higher.", "At a charge of +1, it has 2 P at 2.27 to 2.34 Å, where P had 2 P at 2.17 to 2.21 Å and 2 Hg at 2.61 Å (of which 2 Hg are now 2.94 to 2.99 Å away). At a charge of −1, it has 1 P at 2.27 Å and 1 Hg at 2.76 Å, where P had 2 P at 2.17 to 2.21 Å and 2 Hg at 2.61 Å (of which 1 Hg is now 2.86 Å away and 1 P is now 3.14 Å away), and lies 1.1 Å off the site.", "At a charge of −1 the defect can capture a hole from the valence-band top, which frees 1.20 eV. The atoms then move, by 11.2 amu^½ Å in mass-weighted distance, and give 0.45 eV to phonons, so the emission peaks at 0.75 eV. Of that relaxation, 0.02 eV is the correction for the cell's size, mostly for the ions' polarisation beyond it. The motion and its forces are only those within the cell. By the forces that set off that motion, the phonons' mean energy is 13 meV, and so the Huang–Rhys factor is 34. That makes the band 0.18 eV wide at half its height in the cold, and 0.36 eV at 300 K. The two states' parabolas cross 0.31 eV up, which is the classical barrier to capture without light. Any error in HSE06's gap passes into these energies. This capture is at the level (0/−1), 1.20 eV above the valence-band top and 0.61 eV below the conduction-band bottom. That isn't among the levels above, since the state at a charge of 0 misses being stable by 0.16 eV where it comes nearest. In that state, with one unpaired electron and 39% of the atoms' spin on one P and one Se, it has 2 P at 2.33 to 2.40 Å, where P had 2 P at 2.17 to 2.21 Å and 2 Hg at 2.61 Å (of which 2 Hg are now 2.90 to 2.96 Å away). Stiff modes rule the phonons' mean energy, so the Huang–Rhys factor is a lower bound. In our tests in GaN, this method's emission peaks were 0.15 to 0.9 eV too low.", "With the Fermi level less than 0.03 eV above the valence-band top its energy is below zero, so it would form until it had pushed the Fermi level back.", "Another form of this crystal is 3 meV per atom lower, so this one may be unstable to a distortion that this supercell can't hold."], "on_the_method": {"known_error": "Twenty donors' levels were 0.15 eV from measured ones on average, but the seven deeper than 0.1 eV were 0.4 off and the worst 1.4; formation energies were 0.5 eV off for Schottky and Frenkel pairs, nearly all in halides, and a like calculation of neutral oxygen vacancies was 0.8 eV off."}}, "run_times": {"this_property": ["Our DFT code, r²SCAN single point (24 atoms, 18 k-points): 10 s on 4 vCPUs (AMD EPYC).", "Our DFT code, HSE06 single point with band energies (24 atoms, 36 k-points, bands at 2 k-points): 2.8 min on 32 vCPUs (Intel Xeon).", "Our DFT code, r²SCAN single point with band energies (24 atoms, 36 k-points, bands at 4 k-points): 19 s on 4 vCPUs (AMD EPYC).", "Our DFT code, r²SCAN DFPT Γ-point phonons, permittivity and Born charges with their ground state (24 atoms, 50 k-points, further k-points of its own for the field's response): 3.1 min on 16 vCPUs (AMD EPYC).", "pydefect, finite-size charge corrections, 13 runs: 2 to 3 s each on 4 vCPUs, summing to 31 s.", "Its runs, timed or not, include those on the perfect crystal, and any on an element, but not those behind its hull of competing phases."]}}